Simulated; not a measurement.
{"formula": "KAgPuS3", "space_group": "P2_1/m", "property": "refractive index and optical absorption", "method": {"name": "r²SCAN+rVV10 by independent particles, moved to HSE06's gap, without excitons, local fields, phonons or spin–orbit coupling", "program": "dft", "known_error": "We have no test on magnets, and in our tests on 54 other crystals with direct gaps over 1.2 eV, it missed the refractive index measured below the gap by 3% on average."}, "notes": ["Spin–orbit coupling, which is left out, splits a partly filled f shell, and may change the gap and this spectrum markedly.", "The onsets share the error of HSE06's gap. We have no test on such magnets, and in our tests on four magnetic dioxides of actinides HSE06 missed the measured gap by 0.3 eV on average.", "The remaining notes are on the crystal's structure and ground state.", "A partly filled 5f shell has several states in r²SCAN, and a calculation can end in one that is up to 0.1 eV per atom above the lowest, with another gap and another ranking of the magnetic orders.", "r²SCAN puts the filled 5f levels of plutonium too high and the empty ones too low, so the real gap may be much wider than r²SCAN's.", "r²SCAN+rVV10 can choose the wrong magnetic order, or give one to a crystal that really has none."], "caution": "Some of these results are doubtful; see the notes after them.", "structure": {"cell": {"a": 8.387, "b": 4.101, "c": 9.173, "beta": 105.54}, "sites": [["K", "2e", 0.2118, 0.25, 0.2543], ["Ag", "2e", 0.0784, 0.25, 0.597], ["Pu", "2e", 0.6792, 0.25, 0.1551], ["S", "2e", 0.1213, 0.25, 0.8774], ["S", "2e", 0.54, 0.25, 0.8494], ["S", "2e", 0.7576, 0.25, 0.4547]], "relaxed_in": "r²SCAN+rVV10", "starting_structure": "a calculated one from the Alexandria database"}, "values": {"refractive_index_at_long_wavelengths": 2.6, "electronic_permittivity": 6.77, "refractive_index_at_589_nm": 2.68, "refractive_index_at_589_nm_by_polarisation": {"at 29° from a": 2.38, "at 44° from c": 2.75, "along b": 2.94}, "birefringence_at_long_wavelengths": 0.612, "birefringence_at_589_nm": 0.555, "abbe_number": null, "onset_of_direct_absorption_at_1_per_μm_eV": 1.06, "onset_above_band_gap_eV": 0.0, "onset_of_direct_absorption_at_10_per_μm_eV": 1.91, "direct_absorption_at_589_nm_per_μm": 13, "efficiency_of_an_ideal_solar_cell_0.5_μm_thick_by_direct_absorption_percent": 29.6}, "ground_state": {"method": "r²SCAN+rVV10", "program": "dft", "energy_above_hull_meV_per_atom": 38, "magnetic_order": "antiferromagnetic", "kind_of_order_is_decided_in_this_method": false}, "notes_on_the_results": {"notes": ["Every transition is moved up by 0.76 eV, which makes the least direct gap 1.06 eV, as in HSE06. That is also its band gap, to within 0.02 eV.", "The transition across r²SCAN+rVV10's least direct gap is weak: its Kane energy 2|p|²/m is 0.01 eV, as a mean over polarisations. The first transition at that point whose mean Kane energy is 1 eV or more lies 2.83 eV higher.", "Some polarisation reaches 1 per μm at 1.06 eV, and at 1.54 eV all of them do, a spread of 0.48 eV. The first polarisation lies at 39° from c and the last at 35° from a, 79° apart. In between, the strongest absorption falls back to 0.83 per μm, at 1.25 eV.", "Up to 8 eV, the mean ε₂, smoothed by 0.1 eV, has peaks of 3.7 at 2.3 eV and 4.9 at 4.3 eV.", "Light of 589 nm lies above the direct gap, so the index there is the real part of a complex one, which we haven't tested and which can change fast with the wavelength. The mean index doesn't rise from 656 nm to 486, where it is 2.80 and 2.27, so it has no Abbe number.", "Sunlight (AM1.5G) offers 45.5 mA/cm² above the band gap of 1.05 eV, of which a film 500 nm thick on a mirror, with no reflection at its front, absorbs 42.3. With only the radiative loss of a perfect absorber with that gap, a film's efficiency would be 29.6%. That is as uncertain as the absorption near the edge.", "The shift exceeds the gap that it corrects, so the strength of the absorption near the edge is uncertain. Where that absorption is strong, the index is uncertain too, even at long wavelengths. In a magnet one shift for all transitions is crude, and those within an ion's own shell, which colour many such crystals, are missing. Its magnetic order, with its orbitals, has less symmetry than the given structure, and so adds to any difference between polarisations. Domains, or warmth, would average that part out. With Pu, spin–orbit coupling could lower the edge by anything from almost nothing to about 1.2 eV, and no value from this spectrum is corrected for that. If p, d or f levels of Pu form a band edge, spin–orbit coupling mixes them, which can brighten a weak or forbidden transition, though not one that parity forbids, and can shrink the spread between polarisations. r²SCAN+rVV10 misplaces the f levels of Pu, so the transitions from or to them are unreliable.", "The remaining notes are on the crystal's structure and ground state.", "The crystal lies 38 meV per atom above another structure of this formula, one built by analogy with a form of KAgNpS₃, in space group Cmcm.", "The ground state's moments on plutonium are the spins alone, without the orbital moments that spin–orbit coupling brings. The real moments on plutonium, and their order, may be quite different, or they may vanish.", "In its magnetic order, a distortion shifts atoms by up to 0.02 Å, which is averaged out in the structure that is given.", "The ground state's band edges weren't searched for again with spin–orbit coupling, so its gap with that may be too wide."]}, "run_times": {"this_property": ["HSE06 single point with band energies (48 atoms, 4 k-points, bands at 9 k-points, spin-polarised): 62 min on 32 vCPUs (Intel Xeon).", "PBEsol+U single point, with its SCF unconverged (48 atoms, 4 k-points, spin-polarised): 3.3 min on 16 vCPUs (Intel Xeon).", "PBEsol+U single point, 2 runs (48 atoms, 4 k-points, spin-polarised): 22 to 23 min each on 16 vCPUs (Intel Xeon).", "PBEsol+U search for the lowest filling of the orbitals (48 atoms, 4 k-points, spin-polarised, light settings): 16 min on 16 vCPUs (AMD EPYC).", "HSE06 single point with band energies, with its SCF unconverged, 2 runs (48 atoms, 4 k-points, bands at 9 k-points, spin-polarised): 11 to 15 min each on 32 vCPUs (Intel Xeon).", "r²SCAN+rVV10 single point with independent-particle optics, with its SCF unconverged, 2 runs (48 atoms, 48 k-points, spin-polarised): 47 min (1 k-point for the optics, 156 empty bands) and 57 min (315 empty bands) on 16 vCPUs (Intel Xeon).", "r²SCAN+rVV10 single point with independent-particle optics, 2 runs (48 atoms, 48 k-points, spin-polarised): 51 min (1 k-point for the optics, 156 empty bands) and 3.8 h (315 empty bands, k·p interpolation between the k-points) on 32 vCPUs (Intel Xeon).", "Together these used 239 vCPU-hours."]}}